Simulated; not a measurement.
{"formula": "MgGeP2", "space_group": "I-42d", "property": "point defect", "of": {"defect": "Gd on Mg's site"}, "method": {"name": "r²SCAN supercell at one k-point, searched from several starting structures in PBEsol, corrected for its size, and set against HSE06's band edges, with the 4f electrons of Gd held in the core, as many as Gd³⁺ has", "program": "VASP 6.6.1, with our DFT code for the band edges and the permittivity, and pydefect 0.10.1 for the correction", "known_error": "This sort of defect wasn't checked systematically, but donors' levels deeper than 0.1 eV were 0.4 eV from measured ones on average, and anion vacancies' 0.6 eV; any level at which the 4f shell of Gd gains or loses an electron is missing, and so is any charge that needs one; formation energies were 0.5 eV off for Schottky and Frenkel pairs, nearly all in halides, and a like calculation of neutral oxygen vacancies was 0.8 eV off."}, "notes": ["Charges from +1 to −3 were calculated, in a supercell of 48 atoms whose images lie 10.5 Å apart. There, at one mean-value k-point, away from Γ, VASP relaxed 20 defect structures with PBEsol, and then, with r²SCAN, the best at each charge that the defect held. A relaxation stops, often at its first step in the second functional, once it is predicted to gain under 4 meV more in the first or 8 meV in the second, and that gain is counted. One that runs out of steps may have up to 50 meV left. The size correction (after Kumagai and Oba) uses a static permittivity of 10.4 to 11.0 by axis.", "Only the nearest neighbours are listed, so longer bonds may be left out.", "The remaining notes are on the crystal's structure and ground state.", "The gap in r²SCAN is typically 20 to 30% too narrow, by our tests."], "caution": "Some of these results are doubtful; see the notes after them.", "values": {"stable_charges": null, "transition_levels": null, "formation_energy_with_fermi_level_at_valence_band_top_eV": null, "formation_energy_with_fermi_level_in_mid_gap_eV": null}, "structure": {"cell": {"a": 5.765, "c": 10.616}, "sites": [["Mg", "4a", 0, 0, 0], ["Ge", "4b", 0, 0, 0.5], ["P", "8d", 0.2804, 0.25, 0.125]], "relaxed_in": "r²SCAN", "starting_structure": "a calculated one from the Materials Project"}, "ground_state": {"method": "r²SCAN", "program": "our DFT code", "energy_above_hull_meV_per_atom": 4, "magnetic_order": "none"}, "notes_on_the_results": {"notes": ["The band edges are HSE06's, by our DFT code, 2.1 eV apart. Aligned by the mean electrostatic potential, HSE06's valence-band top lies 0.28 eV below r²SCAN's, and its conduction-band bottom 0.09 eV above r²SCAN's, whose gap is 1.74 eV with the supercell's settings. Unless it is said below, a deep level stays put while those edges move, so its depth changes by that edge's shift.", "The defect's levels aren't settled, since at a charge of −3 the whole cell rearranged. Started from the same rearrangement, the perfect supercell gains nothing that matters in PBEsol, so the rearrangement is the defect's own, and reaches too far for this cell.", "The study goes on without counting those runs of the defect, so none of the numbers below is settled. As the Fermi level rises through the gap, the defect's charge goes from +1 to 0. (+1/0) lies 1.86 eV above the valence-band top and 0.25 eV below the conduction-band bottom.", "At a charge of +1, it has 4 P at 2.70 Å, where Mg had 4 P at 2.54 Å. At a charge of 0, with one unpaired electron and 48% of the atoms' spin on one Gd, it has 4 P at 2.72 Å, where Mg had 4 P at 2.54 Å, and lies 0.5 Å off the site.", "Formation energy, not settled: 1.75 eV with the Fermi level in mid-gap (0.69 eV at the valence-band top and 2.55 eV at the conduction-band bottom), under the conditions of growth that favour the defect most, with chemical potentials, counted from the elements at 0 K, of −3.39 eV for Gd and −1.25 eV for Mg, in equilibrium with solid Mg₃P₂ from the Materials Project, solid MgP₄ from the Materials Project and solid GdP from the Materials Project. These energies put the crystal 4 meV per atom above its competing phases of other formulas, which is within the functional's error, so it is taken as level with them, which narrows the chemical potentials' range or fixes them.", "At a charge of 0 the defect can capture a hole from the valence-band top, which frees 1.86 eV. Its luminescence isn't settled, since its levels aren't, so these numbers are only for information. The atoms then move, by 8.1 amu^½ Å in mass-weighted distance, and give 0.23 eV to phonons, so the emission peaks at 1.63 eV. Of that relaxation, 0.04 eV is the correction for the cell's size, mostly for the ions' polarisation beyond it. The motion and its forces are only those within the cell. By the forces that set off that motion, the phonons' mean energy is 19 meV, and so the Huang–Rhys factor is 12. That makes the band 0.16 eV wide at half its height in the cold, and 0.26 eV at 300 K. The two states' parabolas cross 2.9 eV up, which is the classical barrier to capture without light. Any error in HSE06's gap passes into these energies.", "At a charge of −3 at least one starting structure didn't settle, or rearranged the whole cell, and is left out. The 4f electrons of Gd are held in the core, so any band edge, level or trapping that they would bring is left out.", "These further numbers aren't settled. Another state at a charge of −3 isn't counted, since the whole cell rearranged. If it is counted, then by r²SCAN's own states, at +1, 0, −1, −2 and −3, the uncounted state at a charge of −3 misses being stable by 0.62 eV."]}, "run_times": {"this_property": ["Our DFT code, r²SCAN single point (8 atoms, 75 k-points): 6 s on 4 vCPUs (AMD EPYC).", "Our DFT code, HSE06 single point with band energies (8 atoms, 75 k-points, bands at 2 k-points): 31 s on 16 vCPUs (AMD EPYC).", "Our DFT code, r²SCAN single point with band energies (8 atoms, 5×5×5 k-mesh, bands at 4 k-points): 6 s on 4 vCPUs (AMD EPYC).", "Our DFT code, r²SCAN DFPT Γ-point phonons, permittivity and Born charges with their ground state (8 atoms, 5×5×5 k-mesh, further k-points of its own for the field's response): 55 s on 4 vCPUs (AMD EPYC 9R45).", "pydefect, finite-size charge corrections, 26 runs: 2 to 3 s each on 4 vCPUs, summing to 54 s.", "Its runs, timed or not, include those on the perfect crystal, and any on an element, but not those behind its hull of competing phases."]}}